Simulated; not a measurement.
{"formula": "SrPt2Zn2", "space_group": "I4/mmm", "property": "Bader charges", "method": {"name": "r²SCAN, with Bader's analysis of the density", "program": "our DFT code", "known_error": "In our tests on over 100 crystals, our DFT code's and VASP's mean charges of an element differed by 0.01 e in the median, and by about 0.3 e at most, in perchlorates, where our DFT code's match a calculation with all the electrons."}, "notes": ["A Bader charge is not an oxidation state: in a salt it's usually smaller, and in an alloy it also counts how the atoms share the space.", "Our own script averages the atoms' charges, and gives any maximum of the density on a bond between two like atoms of a non-metal or metalloid to those atoms.", "Electrons between the atoms, as in an electride, count as an atom's unless the density has a maximum there.", "The values leave out spin–orbit coupling."], "structure": {"cell": {"a": 4.229, "c": 11.03}, "sites": [["Sr", "2a", 0, 0, 0], ["Pt", "4e", 0, 0, 0.3805], ["Zn", "4d", 0, 0.5, 0.25]], "relaxed_in": "r²SCAN", "starting_structure": "a calculated one from the Open Quantum Materials Database"}, "values": {"mean_charges_e": {"Sr": 1.45, "Pt": -1.13, "Zn": 0.41}, "mean_basin_volumes_Å3": {"Sr": 17.9, "Pt": 26.1, "Zn": 14.2}}, "ground_state": {"method": "r²SCAN", "program": "our DFT code", "energy_above_hull_meV_per_atom": 14, "magnetic_order": "none"}, "run_times": {"this_property": ["Our DFT code, r²SCAN single point with Bader charges (5 atoms, 864 k-points): 13 s on 4 vCPUs (AMD EPYC)."]}}